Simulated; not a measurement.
{"formula": "Bi2O2Te", "space_group": "I4/mmm", "property": "elastic stiffness", "method": {"name": "r²SCAN, from the stresses under strains of about 1% with the atoms relaxed, at 0 K", "program": "dft", "known_error": "In our tests of r²SCAN on semiconductors and insulators without moments, the bulk modulus was typically 6% from the measured one (167 crystals), and the shear modulus 4%, mostly too high (57)."}, "notes": ["The constants are the independent ones, in Voigt's notation, with x along a and y in the plane of a and b.", "The first three moduli are a polycrystal's, as Hill's means of Reuss's and Voigt's bounds, and they give the sound speeds and the Debye temperature. The hydrostatic bulk modulus is a single crystal's, in the limit of zero pressure. The minimum conductivity is Cahill's estimate of what vibrations alone would carry in the same solid fully disordered, at high temperature, and isn't the crystal's.", "An elastically stable crystal can still have unstable vibrations.", "The values leave out spin–orbit coupling.", "The remaining notes are on the crystal's structure and ground state.", "Without spin–orbit coupling, the gap in r²SCAN of a compound of Pb, Bi or Po can be far wider than the real one, as it is in PbTe and Bi₂Te₃.", "With spin–orbit coupling a gap in r²SCAN is usually too narrow, so it needn't be nearer the real one than the gap without."], "structure": {"cell": {"a": 3.989, "c": 12.79}, "sites": [["Bi", "4e", 0, 0, 0.3458], ["O", "4d", 0, 0.5, 0.25], ["Te", "2a", 0, 0, 0]], "relaxed_in": "r²SCAN", "starting_structure": "a calculated one from the Materials Project"}, "values": {"bulk_modulus_GPa": 79.7, "shear_modulus_GPa": 35.3, "young_modulus_GPa": 92.4, "poisson_ratio": 0.31, "elastically_stable": true, "elastic_constants_GPa": {"C11": 154, "C12": 67.4, "C13": 45.6, "C33": 109, "C44": 23.0, "C66": 56.9}, "density_g_per_cm3": 9.43, "hydrostatic_bulk_modulus_GPa": 77.8, "bulk_modulus_bounds_GPa": [77.8, 81.6], "shear_modulus_bounds_GPa": [32.9, 37.8], "universal_anisotropy_index": 0.81, "bulk_over_shear_modulus": 2.25, "young_moduli_along_x_y_z_GPa": [118, 118, 90.4], "linear_compressibilities_along_x_y_z_per_TPa": [3.18, 3.18, 6.51], "longitudinal_sound_speed_km_per_s": 3.67, "transverse_sound_speed_km_per_s": 1.94, "mean_sound_speed_km_per_s": 2.16, "debye_temperature_K": 236, "minimum_lattice_thermal_conductivity_W_per_m_K": 0.56}, "ground_state": {"method": "r²SCAN", "program": "dft", "energy_above_hull_meV_per_atom": 0, "magnetic_order": "none"}, "run_times": {"this_property": ["r²SCAN relaxation in a fixed cell for the elastic constants, 4 runs (5 atoms, 17×17×17 k-mesh): from 62 s (3 steps) to 3.5 min (5 steps) on 16 vCPUs, summing to 7.8 min."]}}